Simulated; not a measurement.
{"formula": "Sc3MgN", "space_group": "Pm", "property": "magnetic ground state among collinear orders", "method": {"name": "r²SCAN", "program": "dft", "known_error": "On metals with no moment on V to Ni or in an f shell in our tests, it told rightly whether a magnet has a net moment or is an antiferromagnet in 4 of 7, gave moments to 7 of 18 that have no magnetic order, and made weak magnets' moments several times too large. Its competing phases and elements may have used any of our builds. Put on one zero, their energies agreed within 0.13 meV per atom in nine of ten, but about one magnetic run in fifty ended in another state."}, "notes": ["The moments are spins alone, and a site's is that within a sphere whose radius is about 0.4 of its atom's shortest bond.", "A label such as Sc5 counts that element's sites, in the structure's order.", "r²SCAN can give a metal moments that are too large, or that the real one lacks, and can choose the wrong order."], "caution": "Some of these results are doubtful; see the notes after them.", "values": {"magnetic_order": "antiferromagnetic", "kind_of_order_is_decided_in_this_method": false, "net_moment_μB_per_formula_unit": 0.0, "site_moments_μB": {"Sc5": [0.09, -0.09], "Sc4": [0.5, -0.5], "Sc1": [0.32, -0.32], "Sc3": [0.13, -0.13], "Sc2": [0.14, -0.14], "Sc6": [0.14, -0.14]}, "list_of_orders": [{"order": "the ground state's order (spins opposed in none of the Sc1–Sc4 pairs at 5.55 Å, none of the Sc4–Sc4 pairs at 5.60 Å and all of the Sc1–Sc4 pairs at 8.22 Å)", "energy_meV_per_magnetic_atom": -1.0}, {"order": "parallel spins", "energy_meV_per_magnetic_atom": 0}, {"order": "spins opposed in none of the Sc1–Sc4 pairs at 5.55 Å, all of the Sc4–Sc4 pairs at 5.60 Å and none of the Sc1–Sc4 pairs at 8.22 Å", "energy_meV_per_magnetic_atom": 6.2}]}, "structure": {"cell": {"a": 5.594, "b": 3.228, "c": 10.594, "beta": 90.34}, "sites": [["Sc", "1a", 0, 0, 0], ["Sc", "1a", 0.0041, 0, 0.4924], ["Sc", "1a", 0.3319, 0, 0.2626], ["Sc", "1b", 0.1585, 0.5, 0.7572], ["Sc", "1b", 0.5014, 0.5, 0.4935], ["Sc", "1b", 0.8356, 0.5, 0.2642], ["Mg", "1a", 0.6672, 0, 0.7528], ["Mg", "1b", 0.4983, 0.5, 0.0038], ["N", "1a", 0.667, 0, 0.3819], ["N", "1b", 0.1694, 0.5, 0.3804]], "relaxed_in": "r²SCAN", "starting_structure": "a calculated one from the Alexandria database"}, "ground_state": {"method": "r²SCAN", "program": "dft", "energy_above_hull_meV_per_atom": 74}, "notes_on_the_results": {"notes": ["By their coarse meshes of k-points, the list's energies can be several meV off.", "The crystal's relaxation began in space group P1 with 10 atoms in the primitive cell, and ended within 0.03 Å of the higher symmetry of space group Pm.", "The crystal lies 74 meV per atom above another structure of this formula, one from Alexandria in space group Pm-3m.", "The magnetic order is undecided, since the lowest states are too close to rank with confidence. One of them has a net moment of 0.5 μB per formula unit, and the values are for another. Spins are parallel out to 7.22 Å, and opposed in all of the Sc1–Sc4 pairs at 8.23 Å and in none at 8.50 Å. The spins form (001) layers 2.6 to 8.0 Å apart, two up and two down.", "This is the lowest state found from 12 collinear starts. The list's distances and energies, per magnetic atom, are from rougher runs with fewer k-points, on the structure relaxed from parallel spins. With the two compared states relaxed and with the full k-points, this state lies 0.7 meV per magnetic atom below parallel spins. The list leaves out further states, from +7.4 up. The atoms that count as magnetic here are 1/3 of the Sc."]}}